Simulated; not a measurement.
{"formula": "V2Mo2Cr", "space_group": "Cmcm", "property": "magnetic moments under pressure", "method": {"name": "r²SCAN, from cells of slightly less and more volume with the shape and atoms relaxed, at 0 K", "program": "dft", "known_error": "In our tests of r²SCAN on three strongly magnetic metals, the net moment's fall with pressure was within 12% of the measured one in two of them, but three times too small in YFe₂, and in 29 crystals whose d ln m/d ln V was 1 or more, another meta-GGA found no magnetic order in half, and typically differed by a factor of two in the rest."}, "notes": ["The remaining notes are on the crystal's structure and ground state.", "r²SCAN puts the magnetic metals Cr, Fe and Co too low in energy beside many of their compounds, so one that has been made can seem unstable, most of all where that element is among its competing phases.", "r²SCAN can give a metal moments that are too large, or that the real one lacks, and can choose the wrong order."], "structure": {"cell": {"a": 4.257, "b": 15.189, "c": 4.321}, "sites": [["V", "4c", 0, 0.0512, 0.25], ["V", "4c", 0, 0.2486, 0.25], ["Mo", "4c", 0, 0.4479, 0.25], ["Mo", "4c", 0, 0.6521, 0.25], ["Cr", "4c", 0, 0.8505, 0.25]], "relaxed_in": "r²SCAN", "starting_structure": "a calculated one from the Alexandria database"}, "values": {"log_moment_slope_with_log_volume": 7.04, "hydrostatic_bulk_modulus_GPa": 187}, "ground_state": {"method": "r²SCAN", "program": "dft", "energy_above_hull_meV_per_atom": 66, "magnetic_order": "ferrimagnetic"}, "notes_on_the_results": {"notes": ["With 2% less and more volume (steps of 0.02 in ln V), and the shape and atoms relaxed, in the same magnetic order, the pressure changes by +3.91 and −3.56 GPa, which is a bulk modulus of 187 GPa. Each 1% of volume changes a by 0.36%, b by 0.34% and c by 0.30%.", "The integral of the spin density's size, which is 0.75 μB per atom, changes by −14.79% when squeezed and by +13.35% when stretched, so d ln m/d ln V is 7.04. The net moment changes by −0.016 and +0.011 μB per formula unit."]}, "run_times": {"this_property": ["r²SCAN relaxation in a fixed cell, 8 runs (10 atoms, 672 k-points, spin-polarised): from 40 s (2 steps) to 80 s (3 steps) on 16 vCPUs (Intel Xeon), summing to 7.9 min."]}}